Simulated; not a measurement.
{"formula": "InAl2Ge2", "space_group": "P-3m1", "property": "orbital make-up of the electronic states", "method": {"name": "r²SCAN, with Löwdin's projections of the states", "program": "our DFT code", "known_error": "In our tests on 61 crystals, our DFT code and VASP agreed within 0.05 eV on a centre and 1 point on a share nine times in ten, but another choice of orbitals often changes a share by 10 to 60% of itself, and typically moves a centre by 0.1 eV, or by 0.3 for an early metal's d and 0.7 for a metal's p."}, "notes": ["Our DFT code projects the states on free atoms' orbitals, made orthogonal by Löwdin's method, and our own script averages over energy, so counts and shares are approximate.", "A shell's centre is the mean energy of the middle 80% of its filled states, over all its element's atoms, and its marks are the means around their 10% and 90% points. Its count includes its share of the bonds, so a formally empty shell has one too.", "Energies are from the Fermi level, and states are counted down to −17 eV. A shell may have gaps between its marks, so its centre is a mean and needn't be a level. Weight in a distant band can pull a mark far out, and the centre too.", "Densities of states are of both spins, and are converged to about 5%, except beside narrow peaks and in dips. Those at the Fermi level are averaged over about 0.1 eV, so beside a steep edge they take in its tail.", "The rest of the states lies in shells that aren't named, such as most elements' outer s, or in no orbital, as between the atoms.", "These states are calculated without spin–orbit coupling, which would split In 5p."], "structure": {"cell": {"a": 4.144, "c": 7.183}, "sites": [["In", "1a", 0, 0, 0], ["Al", "2d", "1/3", "2/3", 0.3804], ["Ge", "2d", "1/3", "2/3", 0.7478]], "relaxed_in": "r²SCAN", "starting_structure": "a calculated one from the Alexandria database"}, "values": {"filled_shells": {"In 5s": {"electrons_per_atom": 1.4, "centre_eV": -4.13, "lower_mark_eV": -8.1, "upper_mark_eV": -0.5}, "In 5p": {"electrons_per_atom": 1.4, "centre_eV": -4.52, "lower_mark_eV": -10.2, "upper_mark_eV": -1.1}, "Al 3p": {"electrons_per_atom": 1.8, "centre_eV": -4.71, "lower_mark_eV": -10.0, "upper_mark_eV": -1.1}, "Ge 4s": {"electrons_per_atom": 1.3, "centre_eV": -8.55, "lower_mark_eV": -10.9, "upper_mark_eV": -3.2}, "Ge 4p": {"electrons_per_atom": 3.1, "centre_eV": -3.22, "lower_mark_eV": -6.4, "upper_mark_eV": -0.8}}, "states_at_the_fermi_level_per_eV_per_atom": 0.34, "mean_states_per_eV_per_atom_in_ranges_from_the_fermi_level": {"−1.5 to 0 eV": 0.34, "−0.3 to 0 eV": 0.35, "0 to 0.3 eV": 0.28, "0 to 1.5 eV": 0.28}, "shares_at_the_fermi_level_percent": {"Ge 4p": 44, "Al 3p": 18, "In 5s": 17, "In 5p": 6, "Ge 4s": 6, "the rest": 8}, "states_at_the_fermi_level_per_eV_per_atom_of_its_element": {"In 5s": 0.3, "In 5p": 0.11, "Al 3p": 0.16, "Ge 4s": 0.048, "Ge 4p": 0.38}}, "ground_state": {"method": "r²SCAN", "program": "our DFT code", "energy_above_hull_meV_per_atom": 52, "magnetic_order": "none"}, "notes_on_the_results": {"notes": ["Within 1.5 eV of the Fermi level the density of states, per eV and atom and averaged over about 0.1 eV, is highest (0.45) at the lower end of that range. Within 1.5 eV of the Fermi level it is lowest (0.19) at +0.45 eV."]}, "run_times": {"this_property": ["Our DFT code, r²SCAN single point with density of states (5 atoms, 500 k-points, 2,916-point k-mesh for the density of states): 15 s on 4 vCPUs (AMD EPYC)."]}}